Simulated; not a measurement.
{"formula": "ScSeS", "space_group": "P2_1", "property": "Seebeck coefficient against doping and temperature", "of": {"carriers": "electrons"}, "method": {"name": "Boltzmann equation at a constant relaxation time, on r²SCAN's bands with spin–orbit coupling", "program": "The DFT code and BoltzTraP2 26.3.1", "known_error": "In our tests on six undoped semimetals at 300 K, it had the wrong sign in four, and missed the measured coefficients by 9 to 177 μV/K. In later tests with the DFT code on ScAs and WSi₂, whose bands overlap by over 1 eV, it had the right signs, and missed their small coefficients by up to 7 μV/K. In our tests on 18 doped crystals with gaps under 1 eV in r²SCAN, it missed 76 measured coefficients by 24 μV/K in the median, and nine in ten by under 100."}, "notes": ["BoltzTraP2 interpolated the bands from 496 k-points that symmetry leaves distinct, and misses further points near the edges by about 43 meV.", "Each mass is that of one parabolic band with as many electrons and the same conductivity or Seebeck coefficient. Those are of the electrons alone, and count the undoped crystal's own among them. The Seebeck mass is null where no such band was found.", "While one sign of carrier conducts, the coefficient depends on how the relaxation time changes with energy, and not on its length. The second set of values has scattering in proportion to the density of states, which in doped crystals missed measurements by more, nearly always falling short, and sometimes had the wrong sign. Among undoped semimetals it had the measured sign in CoSi, NbP, NbAs, TaAs and ScAs, but on r²SCAN's bands not in Fe₂VAl.", "Doping only moves the Fermi level in the static crystal's bands, which is crude at 10²¹ per cm³. Phonon drag and polarons are left out, and whether the crystal can be so doped or so heated isn't calculated."], "caution": "Some of these results are doubtful; see the notes after them.", "values": {"seebeck_coefficient_microvolt_per_K": null}, "structure": {"cell": {"a": 3.865, "b": 5.033, "c": 6.613, "beta": 103.1}, "sites": [["Sc", "2a", 0.2044, 0, 0.3141], ["Se", "2a", 0.423, 0.2972, 0.9784], ["S", "2a", 0.2063, 0.4998, 0.4304]], "relaxed_in": "r²SCAN", "starting_structure": "a calculated one from the Alexandria database"}, "ground_state": {"method": "r²SCAN", "program": "dft", "energy_above_hull_meV_per_atom": 119, "magnetic_order": "none"}, "notes_on_the_results": {"notes": ["The interpolation misses further points near the edges by about 43 meV, which is more than our check allows. So the figures are only a guide, and aren't counted as this crystal's values.", "The undoped crystal's own electrons and holes change the coefficient by 10 μV/K or more up to 10²⁰ per cm³ at 300 K, up to 10²⁰ at 600 K and up to 10²⁰ at 900 K, and the second set's often at heavier doping and lower temperature too. Those values hang on the overlap, and on giving electrons and holes the same relaxation time. r²SCAN can close a real gap.", "The bands have an overlap of 0.08 eV, against an overlap of 0.13 eV without spin–orbit coupling. A narrow gap or an overlap can change much with the method, and these results with it.", "Within 0.3 eV of their bottom, the conduction bands have minima at a point near k = (0.32, 0.5, 0.33) (2 valleys) and at a point near k = (0.21, 0.5, 0.32) (2 valleys, 0.01 eV higher). Here k is in the reciprocal axes of the conventional cell. Valleys with a barrier of under 15 meV between them count as one.", "If the real crystal has a gap, even HSE06 may leave it too narrow or closed, since the structure was relaxed without one, which can move the bonds that set it.", "The undoped values hang on the overlap, and the coefficient above all on the assumption that electrons and holes have the same relaxation time.", "The values without an axis are for grains of all orientations side by side. In so low a symmetry the axes are the conductivity's principal ones, which are found anew at each doping and temperature. It can conduct under 5% as well along the second and along the third as it does at best, so the coefficient there is of little use, and a few carriers of the other sign can set it.", "The highest power factor is sought among the dopings of 10¹⁷ to 10²¹ per cm³ that give the coefficient the carriers' own sign, and leave the Fermi level within 0.5 eV of the overlap. At 300, 600 and 900 K its coefficient is under 100 μV/K in size, so the carriers' own conduction of heat would leave a poor thermoelectric.", "The remaining notes are on the crystal's structure and ground state.", "The ground state's bands, in r²SCAN, touch or overlap only slightly, and that functional can close a real gap."]}, "run_times": {"this_property": ["r²SCAN+SOC single point with band energies, 3 runs (6 atoms, 420 k-points): from 45 s (bands at 103 k-points) to 58 s (bands at 252 k-points) on 16 vCPUs (Intel Xeon), summing to 2.6 min.", "BoltzTraP2, band interpolation and Boltzmann transport (6 atoms, 10 bands, 496 irreducible k-points): 6 s on 4 vCPUs (AMD EPYC).", "BoltzTraP2, band interpolation and search for valleys (6 atoms, 10 bands, 496 irreducible k-points): 5 s on 4 vCPUs (AMD EPYC).", "Together these used 42 vCPU-minutes."]}}